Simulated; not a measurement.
{"formula": "CaIrZn11", "space_group": "C2/m", "property": "relaxed structure and formation energy", "method": {"name": "r²SCAN", "program": "dft", "known_error": "On alloys and other crystals with few anions or none in our tests, it missed measured formation enthalpies by 0.05 eV per atom and volumes by 1.5% on average. Its competing phases and elements may have used any of our builds. Put on one zero, their energies agreed within 0.13 meV per atom in nine of ten, but about one magnetic run in fifty ended in another state."}, "notes": ["A learned potential took the relaxation's first steps, and DFT finished it. No distortion of lower symmetry was looked for, except any that an order of spins or orbitals brings, so the crystal may be unstable against one.", "The values with spin–orbit coupling rest on a further run, with no atom moved. All the others leave it out.", "The hull is built from a list of measured and predicted phases of these elements, in the same method. Most of those were relaxed by a learned potential and then loosely by DFT, which in a few left the potential's cell as it was.", "In our tests the cohesive energies of 22 transition metals missed by 0.4 eV per atom on average, and a compound carries its elements' errors in proportion.", "The states at the Fermi level are averaged over about 0.1 eV.", "A label such as Zn1 counts that element's sites, in the structure's order.", "The formation energy is relative to fcc Ca, fcc Ir and hcp Zn.", "Our list of phases has no other structure of this formula, so none was compared."], "structure": {"cell": {"a": 5.091, "b": 12.697, "c": 6.664, "beta": 111.6}, "sites": [["Ca", "2a", 0, 0, 0], ["Ir", "2c", 0, 0, 0.5], ["Zn", "2d", 0, 0.5, 0.5], ["Zn", "4e", 0.25, 0.25, 0], ["Zn", "8j", 0.1135, 0.3878, 0.2196], ["Zn", "8j", 0.1599, 0.1746, 0.3571]], "relaxed_in": "r²SCAN", "before_relaxation": {"source": "a calculated one from the Alexandria database", "space_group": "C2/m", "cell": {"a": 5.203, "b": 12.941, "c": 6.651, "beta": 110.84}, "sites": [["Ca", "2a", 0, 0, 0], ["Ir", "2c", 0, 0, 0.5], ["Zn", "2d", 0, 0.5, 0.5], ["Zn", "4e", 0.25, 0.25, 0], ["Zn", "8j", 0.1139, 0.3899, 0.2168], ["Zn", "8j", 0.1564, 0.1741, 0.3567]]}}, "values": {"formation_energy_eV_per_atom": -0.218, "energy_above_hull_meV_per_atom": 33, "cohesive_energy_eV_per_atom": 2.17, "band_gap_eV": 0.0, "states_at_fermi_level_per_eV_per_atom": 0.36, "unenhanced_sommerfeld_coefficient_mJ_per_K2_per_mol_of_atoms": 0.85, "density_g_per_cm3": 7.89, "volume_Å3_per_atom": 15.4, "magnetic_order": "none", "formation_energy_with_spin_orbit_eV_per_atom": -0.217, "band_gap_with_spin_orbit_eV": 0.0, "states_at_fermi_level_with_spin_orbit_per_eV_per_atom": 0.36, "dimensions_of_bonding": 3, "is_polar": false, "nearest_neighbours_Å": {"Zn–Zn": 2.54, "Ir–Zn": 2.55, "Ca–Zn": 3.13}, "neighbours": {"Ca": "18 Zn at 3.13 to 3.42 Å and 2 Ir at 3.33 Å", "Ir": "10 Zn (2 at 2.55, 4 at 2.59 and 4 at 2.66 Å) and 2 Ca at 3.33 Å [icosahedron]", "Zn1": "2 Ir at 2.55 Å, 8 Zn (4 at 2.58 and 4 at 2.76 Å) and 2 Ca at 3.37 Å [icosahedron]", "Zn2": "10 Zn at 2.54 to 2.76 Å and 2 Ca at 3.42 Å [icosahedron]", "Zn3": "9 Zn at 2.54 to 2.89 Å, 1 Ir at 2.59 Å and 2 Ca at 3.19 and 3.25 Å [distorted icosahedron]", "Zn4": "12 Zn at 2.62 to 3.28 Å, 1 Ir at 2.66 Å and 1 Ca at 3.13 Å"}, "lowest_mixture_of_other_formulas": [{"formula": "Ca4Zn51", "space_group": "R-3", "share_of_atoms": 0.51, "formation_energy_eV_per_atom": -0.196, "structure_is_from": "the Materials Project"}, {"formula": "Ca2Ir3Zn14", "space_group": "R-3m", "share_of_atoms": 0.378, "formation_energy_eV_per_atom": -0.333, "structure_is_from": "our own calculations"}, {"formula": "Ir2Zn11", "space_group": "I-43m", "share_of_atoms": 0.112, "formation_energy_eV_per_atom": -0.225, "structure_is_from": "the Materials Project"}], "energy_above_that_mixture_meV_per_atom": 33}, "notes_on_the_results": {"notes": ["No lower state came from starting with parallel or opposed spins."]}, "run_times": {"relaxation_and_ground_state": ["The learned potential PET-MAD, first guess at the structure, which DFT may not use (13 atoms): 11 s on 4 vCPUs (AMD EPYC).", "r²SCAN single point, 2 runs (13 atoms): 19 s (192 k-points, light settings) and 20 s (48 k-points, spin-polarised) on 4 vCPUs (AMD EPYC).", "r²SCAN single point, 8 runs: from 9 s (13 atoms, 192 k-points, spin-polarised, light settings) to 24 s (26 atoms, 96 k-points, spin-polarised, light settings) on 16 vCPUs (AMD EPYC), summing to 2.2 min.", "r²SCAN relaxation (13 atoms, 240 k-points, 5 steps): 16 s on 16 vCPUs (AMD EPYC).", "r²SCAN single point with band energies (13 atoms, 240 k-points, bands at 338 k-points): 16 s on 16 vCPUs (AMD EPYC).", "r²SCAN single point with density of states (13 atoms, 108 k-points, 864-point k-mesh for the density of states): 15 s on 16 vCPUs (AMD EPYC).", "r²SCAN+SOC single point with density of states (13 atoms, 108 k-points, 864-point k-mesh for the density of states): 55 s on 16 vCPUs (AMD EPYC).", "Together these used 66 vCPU-minutes."]}}